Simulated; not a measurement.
{"formula": "Sc4Ir7Ge6", "space_group": "Im-3m", "property": "surface energy and work function", "of": {"face": "(1 0 0)", "terminations": ["Sc4Ir2, with Ge at 0.51 Å beneath it as cut", "Ge, with Ir5Ge4 at 1.52 Å beneath it as cut"]}, "method": {"name": "r²SCAN on a slab", "program": "dft", "known_error": "In our r²SCAN tests, work functions were 0.2 eV too low on average and up to 0.7 (37 faces of 16 crystals), and five elements' mean surface energies within 21% of measurement; compounds' are untested."}, "notes": ["The surface stress is rough: in our test on one face of a metal, it went from 0.8 to 1.9 N/m with the mesh and the thickness.", "The cut breaks 18.1 Sc–Ge (2.93 Å), 12.1 Sc–Ir (2.88 Å), 9.0 Ir–Ge (2.54 to 2.55 Å) and 6.0 Ir–Ir (2.88 Å) bonds per nm², for the two new faces together.", "The slab's two sides differ, so its energy and stress are their means, and any pair of numbers is in the order of the terminations.", "The slab is bare and stoichiometric. A learned potential (PET-OMat) chose its cut and starting positions, from which r²SCAN relaxed it, with its middle held. A reconstruction may have been missed, and no other thickness was tried.", "The values leave out spin–orbit coupling."], "structure": {"cell": {"a": 8.147}, "sites": [["Sc", "8c", 0.25, 0.25, 0.25], ["Ir", "2a", 0, 0, 0], ["Ir", "12d", 0.25, 0, 0.5], ["Ge", "12e", 0.3131, 0, 0]], "relaxed_in": "r²SCAN", "starting_structure": "a calculated one from the Materials Project", "slab": {"atoms": 51, "thickness_A": 12.2, "surface_cell": {"a": 8.15, "b": 8.15, "gamma": 90.0}}}, "values": {"mean_surface_energy_J_per_m2": 2.1, "work_function_eV": [4.16, 4.92], "mean_tensile_surface_stress_averaged_over_directions_N_per_m": 2.3, "outer_atoms_move_out_from_slab_middle_A": [{"Sc": -0.09, "Ir": -0.04}, {"Ge": -0.24}]}, "ground_state": {"method": "r²SCAN", "program": "dft", "energy_above_hull_meV_per_atom": 0, "magnetic_order": "none"}, "notes_on_the_results": {"notes": ["Another cut of this face gives 2.14 J/m²."]}, "run_times": {"this_property": ["The learned potential PET-OMat, first guess at the structure, which DFT may not use (17 atoms): 18 s on 4 vCPUs (AMD EPYC).", "The learned potential PET-OMat, screening and relaxations of candidate slabs, 3 runs (at most 112 atoms): from 46 s (1 face) to 2.3 min (7 faces) on 16 vCPUs, summing to 4.4 min.", "r²SCAN relaxation in a fixed cell, 3 runs (cell with vacuum): from 54 s (51 atoms, 25 k-points, 5 steps) to 1.9 min (85 atoms, 16 k-points, 6 steps) on 16 vCPUs (AMD EPYC), summing to 4.4 min.", "r²SCAN relaxation in a fixed cell (34 atoms, 36 k-points, cell with vacuum, 5 steps): 5 s on one H100 GPU.", "r²SCAN single point, 2 runs (cell with vacuum): 4 s (34 atoms, 64 k-points) and 5 s (85 atoms, 25 k-points) on one H100 GPU.", "r²SCAN single point, 3 runs (17 atoms): from 1.8 min (784 k-points) to 2.5 min (768 k-points) on 4 vCPUs, summing to 6.2 min.", "r²SCAN single point, 2 runs (51 atoms, 49 k-points, cell with vacuum): 67 to 73 s each on 16 vCPUs.", "Together these used 3.4 vCPU-hours and 14 s of an H100.", "These runs were for 4 cuts of its faces together."]}}